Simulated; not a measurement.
{"formula": "WICl3", "space_group": "C2/m", "property": "effective masses", "method": {"name": "r²SCAN+U+rVV10 without spin–orbit coupling or phonons, as the bare bands' conductivity masses, averaged over each edge's carriers at 300 K", "program": "The DFT code and BoltzTraP2 26.3.1"}, "notes": ["A carrier's mass is the harmonic mean over directions.", "The distance to the next band is the least at one k-point, among the states within 0.1 eV of the edge.", "The masses are averaged over magnetic domains.", "Spin–orbit coupling on its heavy atoms can change the masses markedly.", "The moments are held in their order, which a real crystal may have lost at 300 K. Another order, even of nearly the same energy, can halve or double a heavy mass.", "Values are capped at 50 mₑ. A heavier mass is only rough, and the interpolation's noise can make it far too light.", "These masses can depend strongly on the U, and with the same U two codes differed by a quarter in one of our tests. Real carriers in such a crystal may hop as small polarons, which are left out.", "The remaining notes are on the crystal's structure and ground state.", "The magnetic orders were compared without spin–orbit coupling, which is strong on W, and can change which is lowest.", "r²SCAN+U+rVV10 can choose the wrong magnetic order, or give one to a crystal that really has none.", "With a U, an order of the d orbitals can distort a crystal far more than it really does."], "caution": "Some of these results are doubtful; see the notes after them.", "values": {"electron_mass_mₑ": 4.3, "electron_masses_by_direction_mₑ": {"at 10° from the normal to the ab plane": 2.1, "along b": 4.6, "at 10° from a": "over 50"}, "electron_density_of_states_mass_mₑ": 7.2, "effective_density_of_conduction_states_at_300_K_per_cm3": 4.8e+20, "distance_to_the_next_conduction_band_of_its_spin_eV": 0.06, "hole_mass_mₑ": 4.9, "hole_masses_by_direction_mₑ": {"along a": 2.5, "along b": 5.1, "normal to the ab plane": 49}, "hole_density_of_states_mass_mₑ": 7.1, "effective_density_of_valence_states_at_300_K_per_cm3": 4.7e+20, "distance_to_the_next_valence_band_of_its_spin_eV": 0.02}, "structure": {"cell": {"a": 12.141, "b": 8.112, "c": 7.601, "beta": 130.59}, "sites": [["W", "4i", 0.0009, 0, -0.235], ["I", "4i", 0.2095, 0, 0.7164], ["Cl", "4i", 0.1856, 0, 0.1868], ["Cl", "8j", 0.0039, 0.2861, 0.2459]], "relaxed_in": "r²SCAN+U+rVV10 (U = 3 eV on W)", "starting_structure": "a calculated one from the Open Quantum Materials Database"}, "ground_state": {"method": "r²SCAN+U+rVV10", "program": "dft", "energy_above_hull_meV_per_atom": 116, "magnetic_order": "antiferromagnetic"}, "notes_on_the_results": {"notes": ["Electrons: 2.10 mₑ at 10° from the normal to the ab plane, 4.61 along b and 130 at 10° from a, with a harmonic mean of 4.28. Their density-of-states mass, with all bands and valleys, is 7.19 mₑ. At the edge's own wavevector, the next band of its spin lies 0.11 eV higher. Among the states within 0.1 eV of the edge, that vertical distance falls to about 0.06 eV.", "The magnetic cell is twice as large as the crystal's primitive cell. That folds the bands, so the next band can be the same one, brought from another wavevector.", "The remaining notes are on the crystal's structure and ground state.", "A U works against bonds between atoms of Mo or W, and favours moments in their place. In this crystal, atoms of Mo or W have moments, and their polyhedra share edges or faces. Not all such neighbours really bond. But if these do, their moments, their couplings and the gap may be false, and a form with shorter bonds may be more stable.", "The gap in r²SCAN+U+rVV10 may be too narrow, but a U on Mo or W can also open a gap in a crystal that is really a metal."], "on_the_method": {"known_error": "We have no test on magnets or on bands as narrow as its electrons' and holes', whose masses depend strongly on the functional and the U, and whose real carriers often hop as small polarons."}}, "run_times": {"this_property": ["r²SCAN+U+rVV10 single point with band energies, 6 runs (20 atoms, 80 k-points, spin-polarised): from 40 s (bands at 2 k-points) to 4.2 min (bands at 320 k-points) on 16 vCPUs (Intel Xeon), summing to 14 min.", "BoltzTraP2, band interpolation and Boltzmann transport (20 atoms, 12 bands, 565 irreducible k-points): 5 s on 4 vCPUs (AMD EPYC).", "Together these used 3.7 vCPU-hours."]}}